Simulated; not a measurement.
{"material": "amorphous SiO₂/largely crystalline HfO₂ with an oxide layer of 75% Ag and 25% Mo", "family": "dipole layers between amorphous silica and largely crystalline hafnia", "design": {"dopant": "Mo", "codopant": "Ag", "share": 75}, "added_cations_1e14_per_cm2": {"Ag": 5.44, "Mo": 1.81}, "method": "Learned potentials made this structure. NEP89 quenched the two films, and PET-MAD relaxed them, and then, with every mass set to 25 u, melted the middle of the stack at 5000 K, held it at 3200 K for 4.5 ps, cooled it to 1400 K in 9 ps and then to 100 K, and relaxed it. r²SCAN at 500 eV (PAW, Γ point, dipole correction) then relaxed it for up to 12 steps, towards 0.12 eV/Å. Atoms tagged 0 stayed where the potentials put them, and those tagged 2 moved as one body. The undoped stacks' and crystalline oxides' values were calculated beforehand in the DFT code, with the same PAW files. A threshold shift is the vacuum step of a blank, which is the same stack with a layer of HfO₂, less this stack's.", "check_against_measurements": "This method missed its check: for six elements, differences between mean shifts were 0.32 V off, where 0.25 was allowed and predicting no change gives 0.44. That supports a large change's direction, and not its size. The other quantities are unchecked. No measured shift was compared for Ag. No measured shift was compared for Mo.", "limits": "There is no silicon channel, gate metal or fixed charge, and the layer was put at the interface by hand. The potentials have no explicit long-range electrostatics. PET-MAD's energies favour large dipoles more than r²SCAN's do, so it probably exaggerates differences between layers. The slab's free faces can set its gap. The melt's height is fixed by an assumed volume for each oxide, which the added thickness mostly repeats.", "note": "This is one small glass. Its step scatters from glass to glass by 0.6 to 1.2 V, depending on the layer, so only the mean of many is a prediction. A state's shares are as the DFT code divides it among the atoms, and another division would give other shares.", "zero_of_the_shifts": "The blank only adds HfO₂ to HfO₂, which should shift nothing, yet its vacuum step lies 0.26 ± 0.05 V from that of the stack with no layer, for an unknown cause. So the zero of these shifts is unsure by about that much, and those from the blank were mostly more negative than the measured ones.", "threshold_shift_of_all_cells_V": {"mean": -0.892, "standard_error": 0.084, "cells": 124, "mean_from_the_stack_with_no_layer": -0.617}, "r2SCAN": {"vacuum_step_hafnia_less_silica_eV": -1.27, "slab_gap_eV": 1.141, "highest_filled_state_shares": {"O": 0.4, "Si": 0.01, "Hf": 0.01, "Mo": 0.0, "Ag": 0.58}, "lowest_empty_state_shares": {"O": 0.35, "Si": 0.0, "Hf": 0.05, "Mo": 0.58, "Ag": 0.02}, "threshold_shift_V": -0.255, "largest_force_left_eV_per_angstrom": 0.119, "dopants": {"Ag": {"effective_coordination_number": 2.52, "oxygen_bond_angstrom": 2.205, "share_of_its_oxygens_on_Si": 0.36, "share_of_its_oxygens_on_Hf": 0.73}, "Mo": {"effective_coordination_number": 4.65, "oxygen_bond_angstrom": 1.847, "share_of_its_oxygens_on_Si": 0.09, "share_of_its_oxygens_on_Hf": 0.73}}, "Si_O_Si_bridges": 42, "oxygens_on_one_Si": 12, "O_O_bonds": 0}, "structure_from_the_learned_potentials": {"cell_angstrom": [10.5, 10.5, 29.0], "elements": "O Si Si O O O Si O O O O Si O Si Si O Si Si O O O Si Si O O O O O O O O O Si O O O Si Si O O O Si O O O O Si O Si O Si O O O O Si O O Si Si O O Si Si O O Si O Si O O O Hf O O Hf O O Hf O O O Hf Hf Hf O O Hf O O Hf O O Hf O O O Hf O O O O O O Hf Hf O O O O O O O O O O O Hf Hf O O O O O O Hf Hf O O Hf O O Hf Hf Hf O O O O Hf O Hf Hf Hf O O O O Mo O O O Ag O Mo Ag O Ag Ag Ag Ag", "tags": "11011110011110101111101110110111100101000000001100000110011111001001000012212211222112212211122211111112211121121222122111212212221122222111122111111111111111111", "positions_angstrom": [[1.68, 2.669, 9.532], [1.649, 7.895, 9.378], [0.545, 3.571, 8.826], [0.711, 2.596, 11.943], [10.074, 4.232, 9.925], [8.635, 2.916, 11.794], [4.573, 1.166, 11.848], [4.433, 6.752, 5.239], [5.133, 9.379, 5.735], [9.58, 0.864, 10.567], [4.857, 5.484, 9.492], [8.674, 4.212, 10.794], [9.89, 0.815, 13.236], [8.955, 9.348, 6.876], [7.209, 8.022, 18.353], [5.259, 4.156, 5.295], [9.506, 6.921, 10.983], [8.309, 7.696, 13.581], [1.522, 9.049, 12.773], [5.306, 1.092, 10.409], [5.734, 2.873, 15.361], [8.358, 6.497, 8.129], [2.44, 9.685, 11.608], [5.588, 1.582, 13.024], [3.391, 2.301, 11.653], [4.256, 7.725, 7.676], [8.594, 6.796, 9.674], [9.086, 5.504, 11.717], [6.817, 6.023, 8.053], [8.788, 6.389, 14.46], [9.166, 7.935, 12.186], [1.768, 0.168, 15.112], [6.275, 0.58, 9.245], [9.848, 2.943, 7.852], [9.446, 10.3, 8.09], [8.677, 7.216, 18.303], [4.066, 5.213, 5.673], [1.922, 2.049, 11.007], [5.896, 3.523, 7.705], [5.955, 1.586, 5.78], [10.474, 4.151, 5.562], [6.244, 3.152, 6.159], [1.408, 8.662, 7.913], [2.59, 8.597, 5.672], [10.284, 9.016, 5.95], [8.441, 7.936, 7.449], [5.821, 1.412, 14.648], [7.262, 0.818, 15.053], [6.064, 0.06, 6.393], [7.864, 3.404, 5.973], [1.165, 8.214, 6.38], [2.559, 4.74, 5.225], [1.379, 4.453, 7.729], [7.543, 1.592, 8.885], [1.708, 0.46, 10.93], [1.242, 4.994, 6.177], [0.971, 6.608, 6.208], [2.441, 6.505, 9.148], [9.779, 1.758, 11.938], [8.628, 0.423, 9.343], [7.353, 9.92, 9.759], [7.267, 4.289, 9.939], [9.262, 3.897, 6.637], [3.867, 6.323, 8.466], [2.657, 8.717, 10.338], [5.434, 0.229, 7.893], [4.122, 8.143, 6.078], [0.395, 7.449, 10.312], [6.134, 4.733, 8.767], [9.126, 5.378, 7.279], [7.634, 10.082, 6.236], [3.843, 5.244, 7.272], [3.755, 8.028, 18.434], [5.447, 7.818, 21.958], [5.446, 0.042, 21.764], [8.849, 5.483, 19.497], [8.946, 7.818, 21.956], [7.198, 5.332, 23.719], [2.055, 5.342, 19.644], [7.758, 4.619, 16.185], [8.949, 0.041, 21.765], [0.196, 2.891, 23.769], [8.947, 4.039, 23.346], [0.359, 8.016, 17.783], [3.24, 10.274, 16.373], [3.696, 5.333, 23.719], [8.945, 2.568, 21.956], [1.876, 10.442, 19.631], [3.696, 8.141, 23.771], [7.196, 2.89, 23.775], [5.346, 0.305, 19.578], [0.19, 1.19, 20.101], [3.3, 3.293, 16.75], [8.948, 9.288, 23.348], [0.197, 8.14, 23.771], [0.198, 0.083, 23.722], [3.78, 6.536, 20.049], [8.902, 0.138, 19.649], [8.738, 0.779, 17.724], [2.049, 6.748, 18.197], [7.168, 1.194, 20.137], [10.273, 9.336, 16.326], [10.448, 9.232, 19.385], [0.196, 5.333, 23.719], [1.947, 4.038, 23.346], [6.41, 3.528, 17.221], [5.199, 4.904, 17.595], [3.214, 5.452, 13.147], [7.196, 0.081, 23.722], [2.414, 1.122, 17.935], [1.626, 3.541, 18.849], [8.948, 5.292, 21.762], [4.647, 0.47, 15.202], [1.948, 0.041, 21.764], [5.447, 5.292, 21.763], [5.447, 2.567, 21.959], [7.212, 6.483, 20.197], [5.447, 4.039, 23.346], [7.196, 6.703, 22.246], [7.25, 9.279, 19.382], [3.863, 4.065, 19.661], [0.209, 6.187, 20.072], [1.947, 2.567, 21.957], [5.735, 7.272, 18.412], [3.697, 2.891, 23.772], [3.696, 1.452, 22.247], [8.335, 10.082, 16.15], [7.197, 8.14, 23.773], [1.946, 5.292, 21.763], [1.947, 9.288, 23.347], [7.207, 8.671, 16.838], [7.241, 4.176, 19.063], [0.196, 6.702, 22.245], [5.448, 9.289, 23.348], [0.195, 1.452, 22.246], [1.946, 7.819, 21.955], [3.697, 0.082, 23.723], [9.706, 4.764, 17.789], [3.605, 8.27, 16.248], [0.33, 9.828, 14.15], [5.202, 2.066, 18.269], [7.196, 1.453, 22.248], [3.696, 6.703, 22.245], [5.548, 5.418, 19.544], [6.742, 7.694, 13.328], [3.876, 10.225, 12.164], [4.759, 9.887, 17.894], [0.129, 6.626, 16.278], [3.318, 2.754, 18.35], [8.834, 9.037, 14.368], [3.586, 1.312, 20.116], [2.027, 9.228, 17.924], [5.082, 6.447, 12.814], [3.575, 9.258, 19.996], [9.442, 5.295, 15.883], [3.062, 6.761, 14.818], [10.302, 4.051, 15.046], [4.363, 4.166, 14.335], [1.454, 4.479, 13.747], [10.113, 2.581, 18.09], [5.504, 8.149, 15.079]]}, "structure_after_r2SCAN": {"cell_angstrom": [10.5, 10.5, 29.0], "elements": "O Si Si O O O Si O O O O Si O Si Si O Si Si O O O Si Si O O O O O O O O O Si O O O Si Si O O O Si O O O O Si O Si O Si O O O O Si O O Si Si O O Si Si O O Si O Si O O O Hf O O Hf O O Hf O O O Hf Hf Hf O O Hf O O Hf O O Hf O O O Hf O O O O O O Hf Hf O O O O O O O O O O O Hf Hf O O O O O O Hf Hf O O Hf O O Hf Hf Hf O O O O Hf O Hf Hf Hf O O O O Mo O O O Ag O Mo Ag O Ag Ag Ag Ag", "tags": "11011110011110101111101110110111100101000000001100000110011111001001000012212211222112212211122211111112211121121222122111212212221122222111122111111111111111111", "positions_angstrom": [[1.626, 2.609, 9.494], [1.673, 7.939, 9.388], [0.545, 3.571, 8.826], [0.635, 2.675, 11.919], [10.085, 4.286, 9.907], [8.573, 3.07, 11.792], [4.498, 1.313, 11.721], [4.433, 6.752, 5.239], [5.133, 9.379, 5.735], [9.538, 1.023, 10.5], [4.855, 5.482, 9.485], [8.69, 4.34, 10.781], [9.661, 0.945, 13.168], [8.955, 9.348, 6.876], [6.817, 8.726, 17.996], [5.259, 4.156, 5.295], [9.5, 7.042, 10.959], [7.997, 8.102, 13.317], [1.516, 9.088, 12.801], [5.23, 1.181, 10.295], [5.408, 3.47, 15.02], [8.358, 6.497, 8.129], [2.421, 9.738, 11.63], [5.529, 1.921, 12.779], [3.292, 2.401, 11.557], [4.256, 7.725, 7.676], [8.599, 6.813, 9.661], [9.152, 5.622, 11.712], [6.817, 6.023, 8.053], [8.255, 6.741, 14.202], [9.056, 8.143, 12.045], [1.516, 0.642, 14.731], [6.265, 0.629, 9.22], [9.848, 2.943, 7.852], [9.446, 10.3, 8.09], [8.27, 7.891, 17.961], [4.066, 5.213, 5.673], [1.819, 2.073, 11.002], [5.896, 3.523, 7.705], [5.955, 1.586, 5.78], [10.474, 4.151, 5.562], [6.244, 3.152, 6.159], [1.408, 8.662, 7.913], [2.59, 8.597, 5.672], [10.284, 9.016, 5.95], [8.441, 7.936, 7.449], [5.599, 1.979, 14.403], [7.059, 1.484, 14.834], [6.064, 0.06, 6.393], [7.864, 3.404, 5.973], [1.165, 8.214, 6.38], [2.559, 4.74, 5.225], [1.379, 4.453, 7.729], [7.52, 1.629, 8.796], [1.605, 0.483, 11.002], [1.242, 4.994, 6.177], [0.971, 6.608, 6.208], [2.454, 6.539, 9.171], [9.682, 1.898, 11.888], [8.612, 0.491, 9.299], [7.349, 10.003, 9.779], [7.279, 4.35, 9.934], [9.262, 3.897, 6.637], [3.867, 6.323, 8.466], [2.668, 8.792, 10.342], [5.434, 0.229, 7.893], [4.122, 8.143, 6.078], [0.398, 7.545, 10.313], [6.134, 4.733, 8.767], [9.126, 5.378, 7.279], [7.634, 10.082, 6.236], [3.843, 5.244, 7.272], [3.378, 8.684, 18.108], [5.049, 8.541, 21.6], [5.047, 0.764, 21.406], [8.448, 6.181, 19.185], [8.548, 8.541, 21.598], [6.8, 6.055, 23.361], [1.68, 5.992, 19.296], [7.608, 4.854, 15.948], [8.551, 0.764, 21.407], [-0.202, 3.614, 23.411], [8.548, 4.762, 22.988], [0.002, 8.536, 17.549], [2.929, 10.893, 16.067], [3.297, 6.055, 23.361], [8.546, 3.29, 21.598], [1.466, 11.076, 19.279], [3.297, 8.863, 23.413], [6.798, 3.613, 23.416], [4.982, 0.99, 19.239], [-0.202, 1.874, 19.74], [3.002, 3.901, 16.443], [8.55, 10.011, 22.99], [-0.201, 8.863, 23.413], [-0.201, 0.806, 23.364], [3.381, 7.213, 19.699], [8.526, 0.781, 19.307], [8.468, 1.335, 17.384], [1.7, 7.326, 17.809], [6.806, 1.889, 19.776], [10.039, 9.881, 16.064], [10.085, 9.88, 19.076], [-0.203, 6.056, 23.361], [1.549, 4.761, 22.988], [5.999, 4.122, 16.917], [4.896, 5.608, 17.21], [2.971, 6.028, 12.726], [6.798, 0.804, 23.363], [2.031, 1.737, 17.583], [1.242, 4.177, 18.519], [8.55, 6.015, 21.404], [4.413, 1.046, 14.952], [1.549, 0.764, 21.406], [5.049, 6.015, 21.405], [5.049, 3.29, 21.601], [6.812, 7.186, 19.854], [5.049, 4.762, 22.988], [6.798, 7.426, 21.888], [6.856, 9.952, 19.063], [3.49, 4.754, 19.281], [-0.16, 6.96, 19.687], [1.549, 3.289, 21.598], [5.362, 7.959, 18.061], [3.298, 3.614, 23.414], [3.298, 2.175, 21.889], [8.116, 10.665, 15.786], [6.799, 8.863, 23.415], [1.547, 6.015, 21.405], [1.549, 10.011, 22.989], [6.842, 9.404, 16.502], [6.858, 4.868, 18.74], [-0.203, 7.425, 21.887], [5.049, 10.011, 22.99], [-0.203, 2.175, 21.888], [1.548, 8.541, 21.597], [3.298, 0.805, 23.364], [9.422, 5.489, 17.547], [3.273, 8.897, 15.923], [0.172, 9.982, 14.022], [4.834, 2.708, 17.951], [6.797, 2.175, 21.89], [3.298, 7.426, 21.887], [5.178, 6.106, 19.166], [6.482, 8.296, 12.89], [3.854, 10.36, 12.133], [4.395, 10.52, 17.598], [-0.305, 7.257, 15.915], [2.89, 3.382, 18.05], [8.555, 9.354, 14.179], [3.192, 2.018, 19.756], [1.656, 9.822, 17.616], [4.848, 7.029, 12.488], [3.173, 9.935, 19.673], [9.135, 5.797, 15.582], [2.865, 7.357, 14.462], [10.14, 4.63, 14.8], [4.101, 4.726, 13.914], [1.255, 5.122, 13.525], [9.643, 3.274, 17.761], [5.203, 8.917, 14.638]]}, "run_times": ["melt and quench of 2 cells with the learned potential PET-MAD, 64 runs (161 atoms): 1,907 to 6,423 s each on 4 vCPUs (AMD EPYC, Intel Xeon).", "r²SCAN relaxation, 124 runs (161 atoms): 119 to 1,151 s each on 16 vCPUs (AMD EPYC, Intel Xeon).", "HSE06 single point, 4 runs (161 atoms): 482 to 932 s each on 16 vCPUs (AMD EPYC, Intel Xeon)."]}